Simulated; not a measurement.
{"formula": "YRh2Bi2", "space_group": "Pmmn", "property": "relaxed structure and formation energy", "method": {"name": "r²SCAN", "program": "dft", "known_error": "On compounds other than oxides and halides in our tests, it missed measured formation enthalpies by 0.06 eV per atom and volumes by 1.6% on average. Its competing phases and elements may have used any of our builds. Put on one zero, their energies agreed within 0.13 meV per atom in nine of ten, but about one magnetic run in fifty ended in another state."}, "notes": ["A learned potential took the relaxation's first steps, and DFT finished it. No distortion of lower symmetry was looked for, except any that an order of spins or orbitals brings, so the crystal may be unstable against one.", "The values with spin–orbit coupling rest on a further run, with no atom moved. All the others leave it out. In our tests on four compounds of Pb, formation energies lay 0.12 eV per atom below measured enthalpies on average without the coupling, and 0.03 below with it.", "The hull is built from a list of measured and predicted phases of these elements, in the same method. Most of those were relaxed by a learned potential and then loosely by DFT, which in a few left the potential's cell as it was.", "In our tests the cohesive energies of 22 transition metals missed by 0.4 eV per atom on average, and a compound carries its elements' errors in proportion.", "Without spin–orbit coupling, which lowers free atoms of Tl, Pb, Bi and Po, the cohesive energy is too high.", "The states at the Fermi level are averaged over about 0.1 eV.", "A label such as Rh1 counts that element's sites, in the structure's order.", "The formation energy is relative to hcp Y (ferromagnetic in r²SCAN, unlike the real metal; the moments lower that metal by about 40 meV per Y atom), fcc Rh and rhombohedral Bi.", "Our list of phases has no other structure of this formula, so none was compared."], "values": {"formation_energy_eV_per_atom": -0.523, "energy_above_hull_meV_per_atom": 66, "cohesive_energy_eV_per_atom": 4.44, "band_gap_eV": 0.0, "states_at_fermi_level_per_eV_per_atom": 0.53, "unenhanced_sommerfeld_coefficient_mJ_per_K2_per_mol_of_atoms": 1.26, "density_g_per_cm3": 10.54, "volume_Å3_per_atom": 22.46, "magnetic_order": "none", "formation_energy_with_spin_orbit_eV_per_atom": -0.469, "band_gap_with_spin_orbit_eV": 0.0, "states_at_fermi_level_with_spin_orbit_per_eV_per_atom": 0.56, "dimensions_of_bonding": 3, "is_polar": false, "nearest_neighbours_Å": {"Rh–Bi": 2.85, "Y–Rh": 2.86}, "neighbours": {"Y": "6 Rh (2 at 2.86, 2 at 2.87 and 2 at 3.03 Å) and 6 Bi (1 at 3.29, 4 at 3.34 and 1 at 3.41 Å)", "Rh1": "6 Bi (2 at 2.85, 2 at 2.89 and 2 at 2.97 Å) and 2 Y at 2.86 Å", "Rh2": "4 Y (2 at 2.87 and 2 at 3.03 Å), 4 Bi (2 at 2.87 and 2 at 2.88 Å) and 5 Rh (4 at 3.34 and 1 at 3.38 Å)", "Bi1": "4 Rh (2 at 2.89 and 2 at 2.97 Å), 1 Y at 3.29 Å and 5 Bi (4 at 3.34 and 1 at 3.40 Å)", "Bi2": "6 Rh (2 at 2.85, 2 at 2.87 and 2 at 2.88 Å), 5 Y (4 at 3.34 and 1 at 3.41 Å) and 1 Bi at 3.40 Å"}, "lowest_mixture_of_other_formulas": [{"formula": "YRhBi", "space_group": "F-43m", "share_of_atoms": 0.6, "formation_energy_eV_per_atom": -0.853, "structure_is_from": "our own calculations"}, {"formula": "RhBi", "space_group": "P6_3/mmc", "share_of_atoms": 0.4, "formation_energy_eV_per_atom": -0.192, "structure_is_from": "the Materials Project"}], "energy_above_that_mixture_meV_per_atom": 66}, "structure": {"origin_choice": 2, "cell": {"a": 4.624, "b": 4.81, "c": 10.099}, "sites": [["Y", "2a", 0.25, 0.25, 0.1753], ["Rh", "2b", 0.25, 0.75, 0.328], ["Rh", "2b", 0.25, 0.75, 0.993], ["Bi", "2a", 0.25, 0.25, 0.501], ["Bi", "2a", 0.25, 0.25, 0.8372]], "relaxed_in": "r²SCAN", "before_relaxation": {"source": "a calculated one from the Alexandria database", "space_group": "Pmmn", "origin_choice": 2, "cell": {"a": 4.694, "b": 4.811, "c": 10.173}, "sites": [["Y", "2a", 0.25, 0.25, 0.1739], ["Rh", "2b", 0.25, 0.75, 0.3281], ["Rh", "2b", 0.25, 0.75, 0.9942], ["Bi", "2a", 0.25, 0.25, 0.5013], ["Bi", "2a", 0.25, 0.25, 0.8354]]}}, "notes_on_the_results": {"notes": ["No lower state came from starting with parallel or opposed spins."]}, "run_times": {"relaxation_and_ground_state": ["The learned potential PET-MAD, first guess at the structure, which DFT may not use (10 atoms): 10 s on 4 vCPUs (AMD EPYC).", "r²SCAN single point, 8 runs (10 atoms): from 11 s (144 k-points, light settings) to 27 s (144 k-points, spin-polarised, light settings) on 4 vCPUs (AMD EPYC), summing to 2.6 min.", "r²SCAN single point, 4 runs (20 atoms, 72 k-points, spin-polarised, light settings): 17 to 25 s each on 16 vCPUs (AMD EPYC), summing to 84 s.", "r²SCAN relaxation (10 atoms, 168 k-points, 8 steps): 16 s on 16 vCPUs (AMD EPYC).", "r²SCAN single point with band energies (10 atoms, 196 k-points, bands at 198 k-points): 14 s on 16 vCPUs (AMD EPYC).", "r²SCAN single point with density of states (10 atoms, 108 k-points, 864-point k-mesh for the density of states): 15 s on 16 vCPUs (AMD EPYC).", "r²SCAN+SOC single point with density of states (10 atoms, 108 k-points, 864-point k-mesh for the density of states): 39 s on 16 vCPUs (AMD EPYC).", "Together these used 56 vCPU-minutes."]}}